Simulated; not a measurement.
{"formula": "La4NS3Cl3", "space_group": "P6_3mc", "property": "dielectric response", "method": {"name": "r²SCAN perturbation theory, at 0 K", "program": "dft", "known_error": "In our tests against measurements, in r²SCAN, electronic permittivities of main-group and closed-shell compounds were typically 4% too high (65 crystals), and static ones under 20 were 4% off (85, mostly measured at room temperature)."}, "notes": ["The indices and the reflectance, at normal incidence, hold well below the gap and above the vibrations, and the polarisability is by Clausius and Mossotti's relation. A single permittivity is a mean over directions, and the single index and the reflectance follow from the mean electronic permittivity. The principal indices are listed lowest first, and the birefringence is their spread.", "Tensors have x along a and y in the plane of a and b, and a Born tensor is that of the atom at its site's listed position, with a row for each direction of the field. An element's sites are numbered in the structure's order.", "The listed frequencies are harmonic, at Γ and transverse, with each degenerate set given once. Stability away from Γ wasn't calculated.", "The static permittivity is for a cell that keeps its shape, so it leaves out any part from a piezoelectric strain.", "The remaining notes are on the crystal's structure and ground state.", "The gap in r²SCAN is typically 20 to 30% too narrow, by our tests."], "values": {"static_permittivity": 16.3, "electronic_permittivity": 5.17, "ionic_permittivity": 11.1, "refractive_index": 2.27, "principal_refractive_indices": [2.25, 2.25, 2.324], "birefringence": 0.074, "reflectance_below_the_gap": 0.152, "electronic_polarisability_Å3_per_formula_unit": 37.8, "static_permittivity_tensor": [[15.1, 0, 0], [0, 15.1, 0], [0, 0, 18.8]], "electronic_permittivity_tensor": [[5.06, 0, 0], [0, 5.06, 0], [0, 0, 5.4]], "born_charges_e": [{"site": "La1", "mean": 4.13, "tensor": [[3.45, 0, 0], [0, 3.45, 0], [0, 0, 5.48]]}, {"site": "La2", "mean": 3.99, "tensor": [[3.92, 0.23, -0.22], [0.23, 4.18, 0.13], [-0.2, 0.11, 3.87]]}, {"site": "N", "mean": -3.89, "tensor": [[-3.71, 0, 0], [0, -3.71, 0], [0, 0, -4.26]]}, {"site": "S", "mean": -2.53, "tensor": [[-2.6, 0.45, -0.24], [0.45, -2.08, 0.14], [-0.15, 0.08, -2.91]]}, {"site": "Cl", "mean": -1.54, "tensor": [[-1.34, -0.48, -0.2], [-0.48, -1.9, 0.12], [-0.14, 0.08, -1.37]]}], "infrared_active_frequencies_cm-1": [73, 84, 97, 110, 131, 138, 158, 167, 180, 180, 202, 210, 223, 228, 252, 405, 464], "permittivity_that_each_adds": [0.63, 0.55, 0.08, 0.94, 0.47, 0.23, 0.01, 0.78, 2.04, 4.28, 0.13, 0.06, 0.0, 0.03, 0.03, 0.37, 0.49], "other_optical_frequencies_cm-1": [45, 59, 71, 71, 82, 86, 88, 105, 127, 141, 155, 157, 164, 171, 181, 188, 197, 211, 220, 227, 228, 252, 266, 409, 472], "highest_polar_longitudinal_frequency_cm-1": 505}, "structure": {"cell": {"a": 9.456, "c": 7.032}, "sites": [["La", "2b", "1/3", "2/3", 0], ["La", "6c", 0.2011, 0.7989, 0.4583], ["N", "2b", "1/3", "2/3", 0.3443], ["S", "6c", 0.4685, 0.5315, 0.7392], ["Cl", "6c", 0.1312, 0.8688, 0.0673]], "relaxed_in": "r²SCAN", "starting_structure": "a calculated one from the Materials Project"}, "ground_state": {"method": "r²SCAN", "program": "dft", "energy_above_hull_meV_per_atom": 0, "magnetic_order": "none"}, "notes_on_the_results": {"notes": ["Of the 11.1 that the ions add to the mean permittivity, 4.28 comes from the vibration at 180 cm⁻¹ (kinetic energy 50% S, 28% Cl and 22% La), 2.04 from that at 180 cm⁻¹ (82% S) and 0.94 from that at 110 cm⁻¹ (90% Cl). The lowest vibration that adds 0.1 or more is at 73 cm⁻¹ (49% La and 45% Cl), and adds 0.63. The polar vibrations' mean frequency, weighted by what each adds and taken over inverse squares, is 142 cm⁻¹.", "The lowest optical vibration's kinetic energy is 85% La and 15% S, and the highest one's 93% N."]}, "run_times": {"this_property": ["r²SCAN DFPT Γ-point phonons, permittivity and Born charges with their ground state (22 atoms, 36 k-points, further k-points of its own for the field's response): 93 s on 16 vCPUs (AMD EPYC)."]}}